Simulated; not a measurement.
{"formula": "Sc3MgC", "space_group": "Pm-3m", "property": "optical response and colour of a metal", "method": {"name": "r²SCAN", "program": "dft", "known_error": "In our tests on 21 metals, its reflectance near 633 nm missed the measured one by 4 percentage points in the median, but by 19 to 28 in copper, TiN and AuAl₂, and in an earlier test by 38 in VN."}, "notes": ["The spectrum is that of independent particles, without local fields or spin–orbit coupling. The free electrons' damping isn't calculated, but taken as 0.1 eV. The transitions between bands are smeared by 0.1 eV, and their lifetimes, which would smooth peaks and dips, are left out.", "A reflectance is a flat surface's at normal incidence, and the colour is that of its mirror reflection in daylight. They and ε are means over polarisations. The film is free-standing and has that mean ε, and the sunlight is AM1.5G. The sphere is far smaller than the wavelength, and a value for a range is a mean over photon energy. The dip is the lowest clear local minimum from 390 to 750 nm, and its place is only rough.", "These are the figures of the magnetic order that is given, and can change much with that order. The plasma energy and colour can be far off if the moments are false.", "The lowest plasmon is taken as the first energy at which ε₁ rises through zero with an ε₂ under 2, or under 5 if that zero is sharp. The strongest peak of energy loss can lie far higher."], "caution": "The crystal's structure or ground state is in some doubt; see the notes after the results.", "structure": {"cell": {"a": 4.608}, "sites": [["Sc", "3c", 0, 0.5, 0.5], ["Mg", "1a", 0, 0, 0], ["C", "1b", 0.5, 0.5, 0.5]], "relaxed_in": "r²SCAN", "starting_structure": "a calculated one, made by putting other elements into a structure from the Materials Project or the Crystallography Open Database and relaxing it with the learned potential PET-OMat"}, "values": {"unscreened_plasma_energy_of_free_electrons_eV": 2.06, "lowest_plasmon_eV": 7.47, "interband_onset_eV": null, "reflectance_percent": {"450 nm": 50, "550 nm": 53, "633 nm": 49, "650 nm": 49}, "permittivity_at_633_nm": {"ε1": 9.4, "ε2": 20}, "dip_in_reflectance": {"wavelength_nm": 480, "reflectance_percent": 47}, "interband_ε2": {"0.5 eV": 25, "0.75 eV": 17, "1 eV": 14, "1.25 eV": 11, "1.5 eV": 10, "2 eV": 20, "3 eV": 14, "5 eV": 7.2}, "colour_CIELAB": {"L*": 77, "a*": -2, "b*": 1, "C*": 2}, "sunlight_absorbed_by_an_opaque_piece_percent": 54, "daylight_through_a_10_nm_film_percent": 23, "absorption_of_a_small_sphere_in_water_um2_per_um3": {"400 to 700 nm": 14, "700 to 1350 nm": 5.1}, "mean_interband_ε2_from_800_to_2500_nm": 14}, "ground_state": {"method": "r²SCAN", "program": "dft", "energy_above_hull_meV_per_atom": 0, "magnetic_order": "ferromagnetic"}, "notes_on_the_results": {"notes": ["The mean ε₁ first rises through zero at 0.59 eV, but with an ε₂ of 23 that is too damped to count as a plasmon. The lowest zero that is sharp, or has little loss, is the plasmon at 7.47 eV.", "Up to 8 eV, the mean ε₂ of the transitions between bands has local peaks of 21 at 2.1 eV and 8.6 at 5.2 eV. It is already over 1 at 0.3 eV, the lowest energy that is looked at, so no onset is given. A clear window, in which it stays under 1 just above the plasmon, is looked for only where the plasmon lies under 5 eV.", "Between 0.5 and 5 eV, a small sphere of it in water absorbs with its most prominent peak at 3.46 eV, where its cross-section for each volume is 65 μm² per μm³ and ε is −2.3 + 5.4i. The sphere's plasmon needs ε₁ near −3.5 and a small ε₂.", "The remaining notes are on the crystal's structure and ground state.", "DFT often gives a metal weak moments that the real one lacks, so this one's may not be real."]}, "run_times": {"this_property": ["r²SCAN single point with independent-particle optics (5 atoms, 11×11×11 k-mesh, 44 empty bands, spin-polarised): 3.5 min on 4 vCPUs (AMD EPYC)."]}}